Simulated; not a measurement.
{"formula": "SrSn4(PO4)6", "space_group": "R-3", "property": "large polarons", "method": {"name": "r²SCAN, by Fröhlich's model and Feynman's solution of it, from the band masses, the Born charges and the vibrations at Γ", "program": "dft", "known_error": "In our tests on six simple semiconductors and halides, the electrons' coupling lay within 20% of the value that follows from measurements in five (listed by Devreese, arXiv:cond-mat/0004497) and was half of it in CuCl (whose measured phonon we took from memory), and holes, edges of d or f bands and compounds of Pb, Bi or Po weren't tested."}, "notes": ["Spin–orbit coupling is left out. Where an edge is made of the levels of Sn, other than s levels, it can change that carrier's mass severalfold, and the other values change with the mass.", "Masses are in electron masses, at the polar phonons' energy from each band edge, and α is the Fröhlich coupling. The model leaves out short-range forces, which can trap a carrier whatever its α.", "Here k is in the reciprocal vectors of the cell that is given.", "The remaining notes are on the crystal's structure and ground state.", "The gap in r²SCAN is typically 20 to 30% too narrow, by our tests."], "values": {"electron_frohlich_coupling": 3.12, "electron_polaron_binding_meV": 172, "electron_polaron_mass_m_e": 1.1, "hole_frohlich_coupling": null, "hole_polaron_binding_meV": null, "hole_polaron_mass_m_e": null, "mean_longitudinal_polar_phonon_meV": 53}, "structure": {"cell": {"a": 8.338, "c": 23.307}, "sites": [["Sr", "3a", 0, 0, 0], ["Sn", "6c", 0, 0, 0.1481], ["Sn", "6c", 0, 0, 0.3493], ["P", "18f", 0.0011, 0.2901, 0.7488], ["O", "18f", 0.009, 0.8023, 0.194], ["O", "18f", 0.0349, 0.2001, 0.0889], ["O", "18f", 0.0846, 0.2255, 0.3994], ["O", "18f", 0.0895, 0.2326, 0.7007]], "relaxed_in": "r²SCAN", "starting_structure": "a guess, made by putting other elements into another crystal's structure, and relaxing or resizing it with learned potentials"}, "ground_state": {"method": "r²SCAN", "program": "dft", "energy_above_hull_meV_per_atom": 0, "magnetic_order": "none"}, "notes_on_the_results": {"notes": ["ε∞ is 2.75 and ε₀ is 7.74, and 1/ε∞ − 1/ε₀, as a mean over directions, is 0.234. The longitudinal polar modes that screen most lie between 14 and 152 meV. One mean stands for them only roughly.", "Electrons, at Γ: the conductivity mass is 0.55, and α uses ⟨√m⟩² = 0.55. Summed over the polar modes, α is 3.12, and with a mean phonon of 53 meV the length √(ħ/2mω) is 11.4 Å. The polaron is bound by 172 meV, and its mass is 1.1.", "Holes, at Γ: the conductivity mass is 20, and α uses ⟨√m⟩² = 18, over 2 bands. Summed over the polar modes, α is 17.58, and with a mean phonon of 53 meV the length √(ħ/2mω) is 2.0 Å. The polaron is bound by 1900 meV, and its mass is 42000. The bands' mixing, which is left out, would make the polaron heavier. By direction and band, the masses run from about 4.8 to 46 or more, so one mass stands for them only roughly. The polaron's binding and mass are unsure, since so strongly coupled a carrier may well trap itself and hop, which a large polaron's model doesn't describe. None of these numbers for the holes counts as a value, since in r²SCAN another valley at the zone-boundary point k = (0, 0.5, 1), or a flat stretch of the band, lies within 0.05 eV of their edge, and the model leaves that out."]}, "run_times": {"this_property": ["r²SCAN DFPT Γ-point phonons, permittivity and Born charges with their ground state (35 atoms, 25 k-points, further k-points of its own for the field's response): 1.9 min on 16 vCPUs (Intel Xeon).", "r²SCAN single point with band energies, 3 runs (35 atoms, 25 k-points): from 7 s (bands at 7 k-points) to 49 s (bands at 77 k-points) on 16 vCPUs (Intel Xeon), summing to 63 s.", "Together these used 47 vCPU-minutes."]}}